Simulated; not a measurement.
{"formula": "C8H16Br4S2Te", "space_group": "P2_1/c", "property": "spin–orbit splittings at the band edges", "method": {"name": "r²SCAN with spin–orbit coupling", "program": "dft", "known_error": "In our tests on 11 semiconductors with no atom heavier than tellurium, r²SCAN's split-off energies were typically 5% under the measured ones (in Carrier and Wei, arXiv:cond-mat/0403409), while its gaps are usually too narrow, and its spin splittings have had only one test against measurement (Sakano et al., arXiv:1205.3005)."}, "notes": ["The bands, and so the gap, were made self-consistent with spin–orbit coupling, with no atom moved.", "The crystal has an inversion, which with time reversal keeps every level twofold, so no band's spins are split.", "Coordinates of k are in the reciprocal axes of the conventional cell.", "The remaining notes are on the crystal's structure and ground state.", "In a crystal of molecules, the gap in r²SCAN+rVV10 was typically 35 to 45% narrower than by G₀W₀ in our tests.", "With spin–orbit coupling a gap in r²SCAN+rVV10 is usually too narrow, so it needn't be nearer the real one than the gap without."], "values": {"r²SCAN_gap_without_the_coupling_eV": 2.17, "r²SCAN_gap_with_the_coupling_eV": 2.03, "valence_top_at": "zone-boundary point k = (0.5, 0.5, −0.5)", "conduction_bottom_at": "zone-boundary point k = (0.5, 0, 0)", "valence_spin_splitting_meV": 0, "valence_spin_splitting_coefficient_α_eV_Å": 0, "conduction_spin_splitting_meV": 0, "conduction_spin_splitting_coefficient_α_eV_Å": 0}, "structure": {"cell": {"a": 8.595, "b": 7.493, "c": 12.732, "beta": 109.99}, "sites": [["C", "4e", 0.2684, 0.1171, 0.5126], ["C", "4e", 0.2801, 0.1996, 0.7213], ["C", "4e", 0.4322, 0.0805, 0.6058], ["C", "4e", 0.4436, 0.2102, 0.7001], ["H", "4e", 0.2192, 0.0041, 0.4572], ["H", "4e", 0.2479, 0.181, 0.2584], ["H", "4e", 0.2721, 0.0835, 0.7712], ["H", "4e", 0.2754, 0.2342, 0.4634], ["H", "4e", 0.434, 0.5574, 0.134], ["H", "4e", 0.4627, 0.1546, 0.1744], ["H", "4e", 0.4535, 0.6776, 0.7239], ["H", "4e", 0.4648, 0.5994, 0.9247], ["Te", "2a", 0, 0, 0], ["S", "4e", 0.1207, 0.1642, 0.5843], ["Br", "4e", 0.0895, 0.66, 0.7019], ["Br", "4e", 0.2902, 0.6032, 0.4806]], "relaxed_in": "r²SCAN+rVV10", "starting_structure": "a measured one from the Crystallography Open Database"}, "ground_state": {"method": "r²SCAN+rVV10", "program": "dft", "energy_above_hull_meV_per_atom": 21, "magnetic_order": "none"}, "notes_on_the_results": {"notes": ["Without the coupling, neither edge is a threefold level that lies clear of the other bands, so no split-off energy is given."]}, "run_times": {"this_property": ["r²SCAN single point, 2 runs (62 atoms): 11 s (12 k-points) and 11 s (60 k-points) on 16 vCPUs.", "r²SCAN single point with band energies, 3 runs (62 atoms, 12 k-points): from 8 s (bands at 11 k-points) to 40 s (bands at 61 k-points) on 16 vCPUs, summing to 71 s.", "r²SCAN+SOC single point with band energies (62 atoms, 12 k-points, with a search for the band edges over many further k-points): 56 s on 16 vCPUs (Intel Xeon).", "Together these used 40 vCPU-minutes."]}}